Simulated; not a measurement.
{"formula": "Nd3NS3", "space_group": "Pnma", "property": "band gap under pressure", "method": {"name": "r²SCAN, from cells of slightly less and more volume with the shape and atoms relaxed, at 0 K", "program": "our DFT code", "known_error": "In our tests of r²SCAN on nine mostly stiff crystals without moments, the gap's dE/d ln V was on average 1.0 eV from the measured one and its dE/dP 7 meV per GPa, though a soft crystal's error per GPa can be many times that; none of those tests used our PAW files with 4f in the core."}, "notes": ["With 4f held in the core, the band edges are those of the other electrons, and the real crystal may have a 4f level between them.", "The remaining notes are on the crystal's structure and ground state.", "Nd is calculated as trivalent, with its 4f electrons held in the core, so their moment and levels are left out. Its PAW file is pslibrary's, regenerated with an added f projector that was set by agreement with VASP.", "The gap in r²SCAN is typically 20 to 30% too narrow, by our tests."], "structure": {"cell": {"a": 12.288, "b": 4.025, "c": 13.175}, "sites": [["Nd", "4c", 0.0432, 0.25, 0.148], ["Nd", "4c", 0.0788, 0.25, 0.6285], ["Nd", "4c", 0.2191, 0.25, 0.8651], ["N", "4c", 0.0434, 0.25, 0.798], ["S", "4c", 0.085, 0.25, 0.3939], ["S", "4c", 0.2719, 0.25, 0.1958], ["S", "4c", 0.3633, 0.25, 0.4946]], "relaxed_in": "r²SCAN", "starting_structure": "a calculated one from the Materials Project"}, "values": {"gap_slope_with_pressure_meV_per_GPa": -86.3, "gap_slope_with_log_volume_eV": 4.92, "least_direct_gap_slope_with_log_volume_eV": 4.92, "hydrostatic_bulk_modulus_GPa": 57.0}, "ground_state": {"method": "r²SCAN", "program": "our DFT code", "energy_above_hull_meV_per_atom": 0, "band_gap_eV": 1.52, "magnetic_order_without_4f_moments": "none"}, "notes_on_the_results": {"notes": ["With 2% less and more volume (steps of 0.02 in ln V), and the shape and atoms relaxed, the pressure changes by +1.16 and −1.12 GPa, which is a bulk modulus of 57.0 GPa. Each 1% of volume changes a by 0.47%, b by 0.08% and c by 0.45%.", "The r²SCAN gap changes by −102 meV when squeezed and by +94 meV when stretched, so dE/d ln V is 4.92 eV and dE/dP is −86.3 meV per GPa.", "The gap stays direct, so the least direct gap has nearly the same slope."]}, "run_times": {"this_property": ["Our DFT code, r²SCAN relaxation in a fixed cell, 8 runs (28 atoms, 81 k-points): from 17 s (3 steps) to 95 s (6 steps) on 16 vCPUs, summing to 6.7 min.", "Our DFT code, r²SCAN single point with band energies, 3 runs (28 atoms, 20 k-points, bands at 14 k-points): 8 to 16 s each on 16 vCPUs, summing to 38 s.", "Together these used 2.0 vCPU-hours."]}}